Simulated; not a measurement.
{"material": "amorphous Ge₃₇Te₃₀S₁₉Se₁₄", "nominal_atomic_percent": {"Ge": 37.0, "S": 19.0, "Se": 14.0, "Te": 30.0}, "how_its_cells_were_made": "A learned potential (a NEP) cooled 6 melts of about 100 atoms (starting temperature 1200 K) at 0.7 K/ps, under 0.3 GPa, and another, PET-MAD, annealed them. VASP, in r²SCAN+rVV10 without spin, then relaxed each glass's atoms and volume at 0 K. The melts were cooled under a load, which was chosen to bring six trial glasses near their measured densities. So fast a quench leaves more disorder than a real glass has, and the composition may really crystallise or unmix.", "cells": 6, "density": {"method": "The volume that VASP's r²SCAN+rVV10 gave after the learned potential's quench.", "known_error": "It was about 4% under the measured density in 32 chalcogenide glasses and films.", "g_per_cm3": 4.48}, "thermal_conductivity": {"method": "Calculated by the harmonic theory of Allen and Feldman, in r²SCAN+rVV10 without spin, by our plane-wave PAW DFT code. That relaxed each cell's atoms again at its volume, to 0.003 eV/Å, and found its force constants by perturbation theory, at 300 eV and Γ. They were interpolated to 4×4×4 wavevectors, with the long-ranged forces of the Born charges. Those forces are left out in cell 2, and the levels there are smeared by 0.05 eV. A mode's diffusivity sums its couplings to the others by the heat flux, and we gave that sum's delta function a Gaussian's standard deviation of 0.42 to 0.43 meV, which is four spacings of the lower half of the modes. The modes have Bose–Einstein statistics, and the structure is frozen at every temperature. Anharmonicity, the long free paths of sound waves, any electrons' heat and a film's interfaces are left out.", "known_error": "It usually reads low, and it failed its check on changes. For about 35 chalcogenide glasses and films at room temperature, it gave a median of about 0.75 of the measured value, and 0.6 to 1.15 for eight in ten. Most bulk selenides read about 0.7, as did Ge₂Sb₂Te₅, the best-measured film, while one laboratory's films and two Te-rich glasses mostly read high. It followed the changes among bulk Ge–Ga–Se glasses, but among like tellurides it did worse than assuming none. Other temperatures are unchecked, and many such glasses soften or crystallise below 600 K.", "numerical_tests": "In tests on about ten chalcogenide cells, another k-point moved the value at 300 K by up to 4%, and the recommended 500 eV by about 1% at most. Leaving out the Born charges' forces lowered it by 2 to 6%. VASP's force constants, with our own sum, gave 7% more in one cell. Twice the atoms moved GeSe₂'s by −1 ± 3%.", "at_300_k_w_per_m_k": 0.143, "its_standard_error_over_the_cells": 0.004, "by_cell_at_300_k_w_per_m_k": {"1": 0.136, "2": 0.142, "3": 0.136, "4": 0.164, "5": 0.142, "6": 0.14}, "thermal_diffusivity_at_300_k_mm2_per_s": 0.112, "by_temperature_w_per_m_k": {"100 K": 0.129, "150 K": 0.137, "200 K": 0.141, "250 K": 0.142, "300 K": 0.143, "400 K": 0.144, "500 K": 0.145, "600 K": 0.145}, "notes_on_the_results": {"cautions": ["Cell 2: Its response to a field was very uneven, or off by over 10% by the program's estimate, so it was run again without the field."]}}, "minimum_thermal_conductivity": {"method": "Cahill and Pohl's formula, for comparison, with the speeds of sound from Voigt's averages of VASP's r²SCAN+rVV10 elastic constants. For those a learned potential proposed how the ions follow a strain.", "known_error": "It reads high. For about 35 chalcogenides, the value at 300 K was a median 1.3 times the measured one, and 1.1 to 2.1 for eight in ten. Such cells' Young's moduli average about 14% under the measured ones, so the speeds are probably a little low.", "longitudinal_and_transverse_speeds_km_per_s": [2.42, 1.35], "at_300_k_w_per_m_k": 0.29, "at_high_temperature_w_per_m_k": 0.29}, "thermodynamics": {"method": "Our harmonic sums over the same r²SCAN+rVV10 modes of our DFT code, at constant volume.", "known_error": "They weren't checked against measurements. They leave out anharmonicity, expansion, the glass transition and the configurational entropy.", "heat_capacity_j_per_g_k": {"100 K": 0.205, "150 K": 0.245, "200 K": 0.266, "250 K": 0.278, "300 K": 0.285, "400 K": 0.292, "500 K": 0.296, "600 K": 0.298}, "vibrational_entropy_at_300_k_j_per_k_and_mole_of_atoms": 40.2, "zero_point_energy_mev_per_atom": 28.6}, "vibrations": {"method": "Our sums over the same harmonic r²SCAN+rVV10 modes and Allen–Feldman diffusivities of our DFT code, with the cells pooled. A participation ratio is 1 where all atoms share a mode's energy equally.", "known_error": "They weren't checked against measurements. In four cells of various glasses, VASP's wavenumbers agreed within about 5 cm⁻¹ (root mean square). So small a cell describes the lowest band poorly, and overstates a localised mode's participation ratio.", "columns": ["per cent of the modes", "their mean diffusivity in mm²/s", "per cent of the conductivity at 300 K", "their mean participation ratio at Γ", "per cent of the infrared intensity at Γ, by the Born charges of cells 1, 3, 4, 5 and 6"], "by_wavenumber_per_cm": {"0 to 50": [15.5, 0.302, 44.3, 0.35, 2.0], "50 to 100": [25.6, 0.156, 37.5, 0.4, 6.8], "100 to 150": [16.0, 0.069, 10.1, 0.26, 10.8], "150 to 200": [12.6, 0.03, 3.4, 0.15, 11.8], "200 to 250": [11.4, 0.027, 2.7, 0.11, 17.3], "250 to 300": [7.3, 0.015, 0.9, 0.08, 12.5], "300 to 350": [4.4, 0.015, 0.5, 0.05, 17.4], "350 to 400": [6.1, 0.016, 0.7, 0.06, 19.2], "400 to 450": [1.2, 0.002, 0.0, 0.03, 2.2]}}, "dielectric_response": {"method": "Perturbation theory in r²SCAN+rVV10 by our DFT code, on one shifted k-point, with the ions' part from the harmonic modes at Γ. One soft mode can dominate that part in a cell, so these are medians over cells 1, 3, 4, 5 and 6.", "known_error": "These weren't checked against measurements, and defect levels in a quenched cell's gap can inflate them. In 99 chalcogenide cells the electronic constant was a median 6% above that of a method in VASP, and the static one 9%. In cells 1, 3, 4, 5 and 6, the program warned that the k-points may be too few for this response.", "electronic_dielectric_constant": 9.76, "static_dielectric_constant": 16.2, "mean_born_charges_e": {"Ge": 2.23, "S": -1.86, "Se": -1.54, "Te": -0.89}}, "run_times": ["r²SCAN+rVV10 relaxation, perturbation theory with a field and Allen–Feldman sums in our DFT code, 6 runs (100 atoms): 680 to 1,064 s each on 16 vCPUs (AMD EPYC).", "r²SCAN+rVV10 relaxation, perturbation theory and Allen–Feldman sums in our DFT code (100 atoms): 887 s on 16 vCPUs (AMD EPYC)."]}